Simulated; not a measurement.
{"formula": "Hf4Ni3Rh", "space_group": "Pmm2", "property": "plasma frequency and Fermi velocity", "method": {"name": "r²SCAN", "program": "The DFT code and BoltzTraP2 26.3.1", "known_error": "In our tests on 28 metals, its plasma frequencies missed the measured ones by 13% in the median and were mostly too high, most of all in the magnets Fe and FeSn, at 1.7 and 2.6 times the measured."}, "notes": ["BoltzTraP2 interpolated the bands from 680 irreducible k-points. The sums over the Fermi surface are at 300 K, without spin–orbit coupling. The plasma frequency is Drude's, unscreened. All electrons are taken to have one mean free path λ, which isn't calculated. Correlations that make electrons heavier are left out."], "values": {"plasma_frequency_eV": 3.47, "rms_fermi_velocity_1e5_m_per_s": 3.38, "resistivity_times_mean_free_path_1e-16_ohm_m2": 14.8, "lowest_plasma_frequency_eV": 3.34, "highest_plasma_frequency_eV": 3.56, "resistivity_times_mean_free_path_along_best_axis_1e-16_ohm_m2": 14.4, "resistivity_times_mean_free_path_along_worst_axis_1e-16_ohm_m2": 15.5}, "structure": {"cell": {"a": 3.244, "b": 4.129, "c": 9.837}, "sites": [["Hf", "1a", 0, 0, 0], ["Hf", "1b", 0, 0.5, 0.288], ["Hf", "1c", 0.5, 0, 0.5033], ["Hf", "1d", 0.5, 0.5, 0.7784], ["Ni", "1a", 0, 0, 0.723], ["Ni", "1b", 0, 0.5, 0.5598], ["Ni", "1c", 0.5, 0, 0.2357], ["Rh", "1d", 0.5, 0.5, 0.0549]], "relaxed_in": "r²SCAN", "starting_structure": "a calculated one from the Alexandria database"}, "ground_state": {"method": "r²SCAN", "program": "dft", "energy_above_hull_meV_per_atom": 21, "magnetic_order": "none"}, "notes_on_the_results": {"notes": ["The plasma frequency is 3.56 eV along b, 3.49 along a and 3.34 along c, with a root mean square of 3.47. On their own k-mesh, these sums have 0.66 states per eV and atom at the Fermi level.", "The resistivity times λ is 14.4 × 10⁻¹⁶ Ω m² along a, 14.6 along b and 15.5 along c, with a harmonic mean of 14.8."]}, "run_times": {"this_property": ["r²SCAN single point with band energies (8 atoms, 324 k-points, bands at 112 k-points): 49 s on 4 vCPUs (AMD EPYC).", "r²SCAN single point with band energies, 4 runs (8 atoms, 324 k-points): from 23 s (bands at 270 k-points) to 36 s (bands at 680 k-points) on 16 vCPUs (AMD EPYC), summing to 1.9 min.", "BoltzTraP2, band interpolation and Boltzmann transport, 3 runs (8 atoms): from 3 s (7 bands, 112 irreducible k-points) to 6 s (8 bands, 680 irreducible k-points) on 4 vCPUs (AMD EPYC), summing to 13 s.", "Together these used 34 vCPU-minutes."]}}